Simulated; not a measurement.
{"material": "amorphous Sn₈₀In₁₂Si₈ oxide", "nominal_atomic_percent": {"In": 4.08, "O": 65.99, "Si": 2.72, "Sn": 27.21}, "how_its_cells_were_made": "The learned potential PET-MAD-S 1.6 cooled 6 melts of about 100 atoms (starting temperature 3400 to 3900 K) at 74 to 86 K/ps, with its pressure corrected to DFT's, to 45% of their starting temperature, and then to 300 K in a few ps. VASP, in r²SCAN+rVV10 without spin, then relaxed each glass's atoms and volume at 0 K. Springs kept the hot anions from pairing. So fast a quench leaves more disorder than a real glass has, and the composition may really crystallise or unmix.", "cell": "Number 2 of 6. One cell's values scatter about the glass's.", "atoms_in_the_cell": {"In": 4, "O": 66, "Si": 3, "Sn": 27}, "structure": {"method": "A learned potential's quench, last relaxed in r²SCAN+rVV10 by our DFT code.", "cubic_cell_side_angstrom": 10.933, "positions_angstrom": {"In": [[5.65, 5.75, 2.31], [7.77, 3.76, 1.0], [10.4, 3.53, 2.98], [4.74, 3.42, 10.45]], "O": [[2.64, 10.73, 7.91], [0.45, 3.15, 5.37], [0.21, 10.51, 7.18], [1.52, 9.22, 1.99], [9.03, 2.32, 1.9], [7.31, 8.46, 10.12], [0.41, 5.88, 9.66], [0.87, 2.17, 7.95], [10.42, 0.06, 9.98], [2.38, 8.17, 6.95], [10.53, 7.89, 8.09], [6.35, 1.85, 5.12], [5.22, 4.67, 8.81], [6.79, 2.49, 10.6], [9.95, 7.98, 10.61], [9.26, 4.97, 1.76], [1.44, 4.25, 2.28], [8.73, 1.5, 6.83], [6.24, 8.21, 5.26], [3.73, 2.42, 3.87], [0.13, 2.9, 10.7], [8.84, 6.41, 6.68], [7.38, 5.73, 4.38], [6.45, 10.53, 4.09], [3.77, 0.25, 5.71], [1.93, 6.48, 0.9], [6.57, 7.28, 7.97], [10.49, 5.48, 4.05], [2.17, 8.25, 9.73], [7.32, 7.06, 2.15], [3.93, 10.74, 2.59], [2.59, 3.73, 10.29], [6.08, 4.99, 0.37], [5.9, 0.12, 0.63], [9.0, 3.49, 4.88], [3.71, 2.6, 7.0], [3.93, 2.26, 1.15], [4.42, 6.47, 6.33], [4.97, 7.81, 2.7], [10.33, 7.73, 2.36], [2.92, 4.62, 5.43], [6.13, 4.5, 6.27], [9.4, 0.12, 4.64], [5.96, 10.63, 6.91], [10.31, 10.23, 1.5], [4.67, 9.37, 8.95], [8.33, 0.4, 0.28], [3.76, 9.27, 0.49], [8.25, 9.48, 6.93], [3.0, 8.78, 4.65], [8.84, 8.14, 4.43], [2.06, 0.77, 10.77], [0.3, 9.02, 5.01], [2.4, 6.65, 3.39], [10.22, 4.47, 7.88], [4.5, 7.03, 10.2], [7.01, 0.24, 9.08], [8.08, 5.5, 9.78], [2.39, 5.16, 8.09], [1.36, 0.85, 5.17], [8.1, 9.52, 2.32], [0.76, 6.35, 6.26], [6.47, 3.8, 2.77], [3.84, 4.98, 1.91], [4.49, 1.41, 9.52], [0.66, 1.77, 2.18]], "Si": [[6.91, 0.87, 10.55], [2.39, 5.57, 2.16], [3.82, 8.47, 10.0]], "Sn": [[6.57, 6.51, 6.1], [7.05, 3.67, 4.65], [6.7, 8.62, 3.41], [2.62, 6.79, 5.36], [6.24, 6.24, 9.71], [2.45, 2.63, 5.32], [1.95, 2.7, 0.97], [4.83, 0.81, 4.08], [0.66, 7.94, 0.77], [4.4, 0.72, 7.66], [1.06, 0.42, 8.95], [8.66, 9.34, 0.41], [6.67, 9.35, 8.38], [9.78, 8.35, 6.28], [2.01, 9.99, 6.01], [10.53, 1.28, 6.13], [8.99, 6.41, 3.09], [9.53, 6.26, 8.8], [3.97, 0.36, 0.45], [4.16, 4.6, 7.11], [10.21, 1.19, 0.73], [10.03, 9.53, 3.36], [3.28, 8.81, 2.66], [1.49, 6.99, 8.27], [0.96, 3.9, 9.08], [7.59, 0.24, 5.76], [10.27, 4.85, 5.91]]}}, "density": {"method": "The volume that VASP's r²SCAN+rVV10 gave after the learned potential's quench.", "known_error": "It was 4% from the measured density (root mean square) in 45 oxide glasses and dense films.", "g_per_cm3": 6.11}, "thermal_conductivity": {"method": "Calculated by the harmonic theory of Allen and Feldman, in r²SCAN+rVV10 without spin, by our plane-wave PAW DFT code. That relaxed the cell's atoms again at its volume, to 0.003 eV/Å, and found its force constants by perturbation theory, at 500 eV and Γ. They were interpolated to 4×4×4 wavevectors, with the long-ranged forces of the Born charges. A mode's diffusivity sums its couplings to the others by the heat flux, and we gave that sum's delta function a Gaussian's standard deviation of 1.2 meV, which is four spacings of the lower half of the modes. The modes have Bose–Einstein statistics, and the structure is frozen at every temperature. Anharmonicity, the long free paths of sound waves, any electrons' heat and a film's interfaces are left out.", "known_error": "It usually reads low, and it failed its check on films. For about 55 bulk oxide glasses at room temperature, it gave a median 0.8 of the measured value, and 0.65 to 1.1 for eight in ten. About a quarter of those were measured as diffusivities, which we multiplied by our own heat capacities. For 19 oxide and nitride films the median was 0.8 too, but that range was 0.5 to 1.6, and it predicted the changes between one laboratory's films no better than assuming none. In–Zn and In–Ga–Zn oxides read 0.45 to 0.75, and no oxide of Hf or Zr could be checked. Other temperatures are nearly unchecked, and the cold values can be much lower still, as Si₃N₄'s was at 100 K.", "at_300_k_w_per_m_k": 0.701, "along_x_y_and_z_at_300_k_w_per_m_k": [0.761, 0.694, 0.648], "by_temperature_w_per_m_k": {"100 K": 0.381, "150 K": 0.504, "200 K": 0.593, "250 K": 0.657, "300 K": 0.701, "400 K": 0.756, "500 K": 0.787, "600 K": 0.805}}, "dielectric_response": {"method": "Perturbation theory in r²SCAN+rVV10 by our DFT code, on a shifted 2×2×2 mesh, with the ions' part from the harmonic modes at Γ. One soft mode can dominate that part in a cell.", "known_error": "These weren't themselves checked against measurements. In 356 oxide cells both constants were a median 2% above those of a method in VASP, whose static constant erred by about 25% against measured oxides. That one was 1.6 to 1.8 times too high for five of nine films with much La or Zr, and only 0.4 to 0.6 of the four highest measured constants, those of Nb₂O₅, SrTa₂O₆, LaLuO₃ and a bismuth borate.", "electronic_dielectric_constant": 4.05, "static_dielectric_constant": 14.2, "mean_born_charges_e": {"In": 3.34, "O": -2.01, "Si": 3.42, "Sn": 4.03}}, "run_times": ["r²SCAN+rVV10 relaxation, perturbation theory with a field and Allen–Feldman sums in our DFT code (100 atoms): 636 s on 16 vCPUs (AMD EPYC)."]}